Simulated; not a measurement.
{"property": "capture of carriers at a defect's level", "host": "zinc-blende GaAs", "formula": "GaAs", "space_group": "F-43m", "defect": "Ta on a site of Ga", "symbol": "Ta_Ga", "level": "(+1/0)", "series": ["Capture at the levels of Ta_Ga in zinc-blende GaAs", "Capture at the (+1/0) level of Ta_Ga in zinc-blende GaAs, alone and with a neighbouring defect", "Capture at the (+1/0) level of defects on a site of Ga in zinc-blende GaAs", "Capture at the (+1/0) level of Ta on a cation's site, in several hosts"], "method": "Every value is calculated by DFT, and not measured, in our plane-wave PAW DFT code. Each is under its method's name: the screened hybrid HSE06; DD-r²SCAN, which is r²SCAN with a share of 1/ε∞ = 0.086 of unscreened exact exchange; the middle-range hybrid HISS; or plain r²SCAN, whose gap is too narrow. The cell has 216 sites, on r²SCAN's lattice, with one mean-value k-point and smooth cutoffs centred on 300 eV (HSE06 and HISS) and 360 eV (DD-r²SCAN and r²SCAN). The defect's runs and the band edges take large frozen cores for As. Each charge's start came from a search of many sites, shapes and spins in r²SCAN and HSE06. HSE06 relaxed those starts. To find two states that a downhill path joins, one charge's structure is then given the other charge and relaxed. Each method relaxed both states at those spins, and followed each along the line through the minima, with closed shells kept unpolarised. Lower electronic states were searched for at both minima's structures, and not at the other points. The points take a looser SCF tolerance than the default, which moved a test's energy by under 0.2 meV. Where the carrier leaves its orbital on the defect, the difference of the two curves is extended as a straight line. Levels have Kumagai and Oba's correction (Phys. Rev. B 89, 195205), and count from that method's own band edges. The ions beyond the cell are added, as a second vibration that a point charge displaces, to the relaxation energies, Huang–Rhys factors, light, barriers and cross-sections. Cross-sections follow Alkauskas, Yan and Van de Walle (Phys. Rev. B 90, 075202), on each method's anharmonic curves. All take HSE06's electron–phonon coupling with the bands within 26 meV of the edge, uncorrected for the cell's charge, and a point charge's Sommerfeld factor at HSE06's harmonic mean mass. That analysis is by our own code. There is no spin–orbit coupling, dispersion term, vibrational entropy or narrowing of the gap by vibrations.", "lab_check": {"result": "This kind missed most of the marks that were set before it was compared with measurements. Only its levels passed. The figures are HSE06's, mostly for Si, Ge and GaN, and no gate oxide or silicon nitride was checked.", "levels": "Passed in HSE06 and DD-r²SCAN, and missed in the other two. 55 of 57 were found, and missed by 0.13 eV on average (10% of the gap), and by up to 0.67. DD-r²SCAN's missed by 0.13, HISS's by 0.18 and r²SCAN's by 0.28. Differences within a host missed by 0.14 eV, which is 90% of their mean size, though those over 0.2 eV had the right sign in 93% of pairs. The only three in oxides (Ga₂O₃ and ZnO) were all about 0.4 eV too shallow (34 to 71% of their depth). HSE06's gaps of GaN and AlN are 8% too narrow, and the other hybrids' 5 to 16% too wide. Oxides' gaps may be further off.", "relaxation_energies": "Missed. 20 were too large by 0.17 eV on average (53% of the measured mean), as an offset and not a factor, and the other hybrids' were larger still. In GaN about 0.07 eV of that comes from how the measured ones are defined. Changes within a host were good to 28%, and those over 0.1 eV had the right sign in 96% of pairs. Ten phonon energies were 37% too low, largely as they leave out the ions beyond the cell.", "light": "Missed. All 16 energies were too low, by 0.45 eV on average (17%; DD-r²SCAN's missed by 12% and HISS's by 11%) and by up to 1.3 in ZnO, though changes over 0.2 eV within a host all had the right sign. Ten widths in GaN were within 11% on average, but their order was unreliable.", "cross_sections": "Missed badly. 30 of 44 got a value. The 16 that release under three times their relaxation energy were off by a median factor of 10, and by up to 10⁵. The other 14 were off by a median factor of about 6,000, and by up to 10¹⁰ or more, nearly all too low, as were all 7 at attractive centres.", "barriers": "Missed. The cross-sections' own had a value for only 11, which missed by 0.02 eV on average, or as much as their size. Of the 16 classical barriers on the curves, 8 were under 0.1 eV, and the rest were 0.12 to 2.3 eV. So a high barrier or a small cross-section here doesn't show that the real capture is slow."}, "known_error": "A random sample, of 69 levels of 25 defects, was repeated in HSE06 in a cell about twice as large, at one k-point. In gaps over 2 eV the levels moved by 0.3% of the gap on average, the relaxation energies by 1.5% of their mean and the barriers by 5% of theirs. In narrower gaps those were 1.3%, 7% and 27%, the last mostly in a few cases. Cross-sections typically moved under twofold, but at worst by over 10⁵ (in Ge). By the later, fuller set of those repeats, about one in nine distances between the minima, and one in seven Huang–Rhys factors, moved by 10% or more. Searching 26 crossings in all coordinates changed their barriers by about 20% of their mean, and lowered 5 by over 0.1 eV. In a small cell, VASP's HSE06 repeated 172 sums of the two relaxation energies to 0.3% of their mean in the wider gaps, and to 0.5% in the narrower. In one more it ended in another electronic state, and was 55% higher. A barrier that rests on an extended curve is rough. Searching 47 defects again, with three times the random moves, found a state that was over 0.1 eV lower at 5 of their 154 stable charges (3%), all in oxides.", "definitions": "Q is the mass-weighted distance along the straight line from the higher charge's minimum (x = 0) to the lower's (x = 1). A charge's relaxation energy is its energy at the other's structure above its own minimum. Its phonon energy is from the cell's curvature along Q about that minimum, and its Huang–Rhys factor counts the phonons in its relaxation. A barrier on the curves is the least classical energy at which the two states meet, with the carrier at its band's edge. Tunnelling or a crossing off the line can make a real activation energy far lower, and a repulsive centre's field adds to it. Marcus's is (released − λ)²/4λ, for the mean relaxation energy λ, where the two are within twofold. A capture is inverted if it releases more than the final charge's relaxation energy. Light's energies are vertical ones, between the level and that band's edge. They're given where they lie in the gap and both charges keep the carrier on the defect, and don't show that it glows. A width is at half height, for a Gaussian. It takes one vibration along the line for all those in the cell, and so is narrower than they would give wherever soft and stiff ones both take part. A cross-section is for direct capture by many phonons alone, into one final structure, and is the coefficient over √(3kT/m), with the density-of-states mass. It leaves out capture through excited or hydrogen-like states, other vibrations, Auger capture and light, so a real one can be far larger. The carrier is taken to be in its band, though many oxides trap holes by themselves. A host's atom between the sites, with an empty site beside it, has sometimes just swung aside by about 1 Å, with its bonds whole. A small v is a vacancy.", "notes_with_values_in_HSE06_unless_they_name_another_method": ["Some of these results are doubtful; see the notes after them."], "band_gap_eV": {"HSE06": 1.35, "DD-r²SCAN": 1.35, "HISS": 1.72, "r²SCAN": 0.96}, "level_above_valence_band_eV": {"HSE06": 0.56, "DD-r²SCAN": 0.51, "HISS": 0.62, "r²SCAN": 0.37}, "distance_between_the_minima_u½Å": {"HSE06": 1.29, "DD-r²SCAN": 1.27, "HISS": 1.33, "r²SCAN": 1.22}, "longest_move_of_an_atom_Å": {"HSE06": 0.04, "DD-r²SCAN": 0.04, "HISS": 0.04, "r²SCAN": 0.04}, "part_of_each_relaxation_energy_from_ions_beyond_the_cell_eV": 0.01, "states": [{"charge": 1, "net_spin_μB": 1, "structure_in_HSE06": "One Ta lies on a 4-fold site of Ga, with 4 As at 2.50 to 2.51 Å.", "relaxation_energy_eV": {"HSE06": 0.09, "DD-r²SCAN": 0.09, "HISS": 0.11, "r²SCAN": 0.08}, "phonon_energy_meV": {"HSE06": 20, "DD-r²SCAN": 20, "HISS": 21, "r²SCAN": 19}, "Huang_Rhys_factor": {"HSE06": 4.4, "DD-r²SCAN": 4.3, "HISS": 4.9, "r²SCAN": 4.0}}, {"charge": 0, "net_spin_μB": 2, "structure_in_HSE06": "One Ta lies on a 4-fold site of Ga, with 4 As at 2.52 Å.", "relaxation_energy_eV": {"HSE06": 0.09, "DD-r²SCAN": 0.09, "HISS": 0.11, "r²SCAN": 0.08}, "phonon_energy_meV": {"HSE06": 20, "DD-r²SCAN": 20, "HISS": 21, "r²SCAN": 20}, "Huang_Rhys_factor": {"HSE06": 4.3, "DD-r²SCAN": 4.3, "HISS": 4.8, "r²SCAN": 3.9}}], "electron_capture": {"reaction": "Ta_Ga(+1) + e⁻ → Ta_Ga(0)", "centre": "attractive", "energy_released_eV": {"HSE06": 0.79, "DD-r²SCAN": 0.84, "HISS": 1.09, "r²SCAN": 0.59}, "barrier_on_the_curves_eV": {"HSE06": 1.31, "DD-r²SCAN": 1.5, "HISS": 2.33, "r²SCAN": 0.76}, "Marcus's_barrier_eV": {"HSE06": 1.3, "DD-r²SCAN": 1.48, "HISS": 2.27, "r²SCAN": 0.76}, "emitted_light_eV": {"HSE06": 0.7, "DD-r²SCAN": 0.74, "HISS": 0.98, "r²SCAN": 0.51}, "its_width_at_0_K_eV": {"HSE06": 0.11, "DD-r²SCAN": 0.11, "HISS": 0.12, "r²SCAN": 0.1}, "absorbed_light_that_frees_the_carrier_eV": {"HSE06": 0.88, "DD-r²SCAN": 0.93, "HISS": 1.2, "r²SCAN": 0.68}, "doubts_on_the_cross_section": "In HSE06 the capture releases over three times its relaxation energy, where one vibration gives far too little, and other routes usually take over. The coupling is that of one of several orbitals of nearly the same energy, so the carrier's own may differ. An attractive centre often captures much faster through its hydrogen-like states.", "direct_multiphonon_cross_section_at_300_K_cm²": {"HSE06": "under 1e-24", "DD-r²SCAN": "under 1e-24", "HISS": "under 1e-24", "r²SCAN": "under 1e-24"}, "in_HSE06": {"coupling_eV_per_u½Å": 0.0006, "coupling_taken_at": "Ta_Ga(0)", "Sommerfeld_factor_at_300_K": 3.2}}, "hole_capture": {"reaction": "Ta_Ga(0) + h⁺ → Ta_Ga(+1)", "centre": "neutral", "energy_released_eV": {"HSE06": 0.56, "DD-r²SCAN": 0.51, "HISS": 0.62, "r²SCAN": 0.37}, "barrier_rests_on_an_extended_curve_in": "HSE06, DD-r²SCAN and r²SCAN", "barrier_on_the_curves_eV": {"HSE06": 0.62, "DD-r²SCAN": 0.51, "HISS": 0.67, "r²SCAN": 0.25}, "Marcus's_barrier_eV": {"HSE06": 0.58, "DD-r²SCAN": 0.47, "HISS": 0.63, "r²SCAN": 0.24}, "emitted_light_eV": {"HSE06": 0.47, "DD-r²SCAN": 0.42, "HISS": 0.52, "r²SCAN": 0.28}, "its_width_at_0_K_eV": {"HSE06": 0.11, "DD-r²SCAN": 0.11, "HISS": 0.12, "r²SCAN": 0.1}, "absorbed_light_that_frees_the_carrier_eV": {"HSE06": 0.65, "DD-r²SCAN": 0.61, "HISS": 0.73, "r²SCAN": 0.45}, "doubts_on_the_cross_section": "In HSE06 the capture releases over three times its relaxation energy, where one vibration gives far too little, and other routes usually take over. The coupling along the line is very weak, as it is where symmetry forbids it, so other vibrations, or a band just past the edge, may carry the capture.", "direct_multiphonon_cross_section_at_300_K_cm²": {"HSE06": 1e-23, "DD-r²SCAN": 1.1e-22, "HISS": 2.9e-24, "r²SCAN": 3.2e-20}, "its_range_among_the_hybrids_in_decades": 1.6, "in_HSE06": {"coupling_eV_per_u½Å": 0.0005, "coupling_taken_at": "Ta_Ga(+1)", "Sommerfeld_factor_at_300_K": 1.0, "coefficient_at_300_K_cm³_per_s": 1.6e-16, "cross_section_cm²": {"150 K": "under 1e-24", "450 K": 2e-22}, "its_activation_energy_near_300_K_eV": 0.19}}, "agreement_between_methods": {"the_level_lies": {"in the gap's lower half": "HSE06, DD-r²SCAN, HISS and r²SCAN"}, "the_lower_barrier_on_the_curves_is": {"the hole's": "HSE06, DD-r²SCAN, HISS and r²SCAN"}, "the_electron's_capture_is": {"inverted": "HSE06, DD-r²SCAN, HISS and r²SCAN"}, "the_hole's_capture_is": {"inverted": "HSE06, DD-r²SCAN, HISS and r²SCAN"}, "range_of_λ_among_the_hybrids_as_percent_of_its_mean": 14}, "atoms_in_HSE06": {"orbital_that_takes_the_carrier": "By Löwdin's projections at x = 0.5 and one k-point, which can make like atoms differ, it has 68% on Ta1 (mostly d), and 3% on the half of the atoms that is furthest from the defect.", "bonds_and_near_distances_that_change_most_Å_from_+1_to_0": ["Ga4–As1 2.508 → 2.458", "Ga1–As2 2.507 → 2.459", "As3–Ga3 2.503 → 2.458", "Ga2–As4 2.503 → 2.458", "Ga6–As1 2.483 → 2.458", "Ga7–As1 2.483 → 2.458"], "columns": "atom | place at x = 0, in Å from the defect's middle | move to x = 1, in Å | moments at x = 0 and 1, in μB | Bader charges likewise", "nearest_atoms": ["Ta1 | 0.00 0.00 0.00 | -0.01 0.00 0.00 | 0.75 1.41 | 1.47 1.31", "As1 | -1.47 1.44 -1.44 | 0.01 0.03 -0.03 | 0.02 0.05 | -0.94 -0.94", "As2 | -1.48 -1.43 1.43 | 0.01 -0.02 0.02 | 0.02 0.05 | -0.94 -0.93", "As3 | 1.46 -1.43 -1.45 | -0.01 -0.02 -0.02 | 0.02 0.05 | -0.94 -0.93", "As4 | 1.46 1.45 1.43 | -0.01 0.02 0.02 | 0.02 0.05 | -0.94 -0.93", "Ga1 | 0.02 -2.85 2.85 | -0.03 0.00 0.00 | 0.00 0.02 | 0.81 0.81", "Ga2 | -0.04 2.86 2.85 | 0.03 0.00 0.00 | 0.00 0.02 | 0.81 0.80", "Ga3 | -0.04 -2.85 -2.86 | 0.03 0.00 0.00 | 0.00 0.02 | 0.81 0.80", "Ga4 | 0.02 2.86 -2.86 | -0.03 0.00 0.00 | 0.00 0.02 | 0.81 0.81", "Ga5 | -2.88 -2.86 -0.03 | 0.02 0.01 0.02 | 0.01 0.02 | 0.81 0.80", "Ga6 | -2.88 2.87 0.02 | 0.02 -0.01 -0.02 | 0.01 0.02 | 0.81 0.81", "Ga7 | -2.88 -0.02 -2.87 | 0.02 0.02 0.01 | 0.01 0.02 | 0.81 0.81"]}, "curves_in_HSE06": {"columns": "x | Q in u½Å | the cell's energy in eV above its own minimum, of Ta_Ga(+1) | of Ta_Ga(0). Brackets mark a point that the curve leaves out, as one charge's electrons are changing their state there or before it, and a dash one that wasn't obtained.", "points": ["-6.26 | -8.09 | 2.584 | 3.535", "-4.50 | -5.81 | 1.385 | 2.117", "-2.87 | -3.71 | 0.586 | 1.095", "-1.35 | -1.74 | 0.134 | 0.419", "0.00 | 0.00 | 0.000 | 0.079", "0.25 | 0.32 | 0.005 | 0.045", "0.50 | 0.65 | 0.019 | 0.020", "0.75 | 0.97 | 0.044 | 0.005", "1.00 | 1.29 | 0.078 | 0.000", "2.32 | 2.99 | 0.435 | 0.147", "3.64 | 4.70 | (1.023) | 0.616", "4.93 | 6.37 | – | 1.417", "6.23 | 8.05 | – | 2.620"]}, "host_crystal": {"primitive_cell_Å": ["2.8340 -2.8341 0.0000", "-2.8340 0.0000 -2.8340", "2.8340 2.8341 0.0000"], "supercell_matrix": [[3, 6, 3], [3, 0, 3], [3, 0, -3]], "nearest_image_Å": 17, "means_over_directions_in_r²SCAN": {"optical_permittivity": 11.67, "static_permittivity": 13.6, "mean_longitudinal_optical_phonon_meV": 36}, "masses_of_one_band_and_valley_in_HSE06": {"electron": {"density_of_states": 0.061, "harmonic_mean": 0.061}, "hole": {"density_of_states": 0.58, "harmonic_mean": 0.13}}}, "notes_on_the_results": {"notes_with_values_in_HSE06_unless_they_name_another_method": ["In this host bonds that should be equal can come out slightly unequal. "]}, "run_times": ["HSE06 relaxation and search for lower electronic states in our DFT code, 3 runs (216 atoms): 29 to 92 s each on one H100.", "HSE06 in our DFT code: both charges' relaxations, the points of both curves, and the searches for lower electronic states (216 atoms): 410 s on one H100.", "HSE06 relaxation of the perfect supercell, and band edges in the primitive cell, in our DFT code (216 atoms): 13 s on one H200.", "HSE06 electron–phonon couplings with the band edges in our DFT code (216 atoms): 235 s on one H100.", "DD-r²SCAN in our DFT code: both charges' relaxations, the points of both curves, and the searches for lower electronic states (216 atoms): 587 s on one H100.", "DD-r²SCAN relaxation of the perfect supercell, and band edges in the primitive cell, in our DFT code (216 atoms): 17 s on one H100.", "HISS in our DFT code: both charges' relaxations, the points of both curves, and the searches for lower electronic states (216 atoms): 476 s on one H100.", "HISS relaxation of the perfect supercell, and band edges in the primitive cell, in our DFT code (216 atoms): 24 s on one H100.", "r²SCAN in our DFT code: both charges' relaxations, the points of both curves, and the searches for lower electronic states (216 atoms): 3,506 s on 32 vCPUs (AMD EPYC 9755).", "r²SCAN relaxation of the perfect supercell, and band edges in the primitive cell, in our DFT code (216 atoms): 34 s on 32 vCPUs (AMD EPYC)."]}